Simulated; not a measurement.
{"material": "PdH on ZnO(0001)", "family": "contacts to zinc oxide and gallium oxide", "design": {"semiconductor": "ZnO", "face": "(0001)", "contact": "PdH"}, "name": "PdH on ZnO(0001)", "semiconductor": "ZnO", "semiconductor_face": "(0001)", "contact": "PdH", "contact_structure": "relaxed from COD 1539199", "contact_space_group": "Fm-3m", "spin": "none, so any magnetic order is left out", "terminating_element": null, "segregated_element": null, "method": "Periodic cells of alternating semiconductor and contact, each with two interfaces and its own orientation of the contact, which takes the strain. The learned potential PET-MAD chose each cell's endings and arrangement. Our DFT code then relaxed all but the semiconductor's middle in r²SCAN (PAW, 480 eV). A barrier joins r²SCAN's Fermi level to the bulk's HSE06 band edges through the electrostatic potential in that middle, with spin–orbit coupling in the valence edge. It is the named face's, and the interface energy is the mean of that face's and the opposite one's. The interface energy is against the bulk semiconductor and the strained contact, whose strain energy is the learned potential's, at the chemical potentials given, which are in the middle of any range that is left free, and against the pure element for any added atoms. That with no reservoir has each cell at the potentials that favour it least, of those that the two crystals allow. A relaxation has settled once its forces are under 0.12 eV/Å and the next step promises under 0.03 eV, or once they are under 0.35 eV/Å and two steps have gained under 0.03 eV.", "check_against_measurements": {"summary": "This method failed its comparison with measurements on such contacts. Against published electron barriers of 28 contacts on ZnO and β-Ga₂O₃, it was 0.57 eV off (root mean square), and 0.28 eV too low on average. The difference between two contacts was 0.75 eV off, which is worse than the 0.25 eV of predicting none, as it makes barriers vary with the metal far more than measured ones do. Compounds and interface energies are unchecked. That comparison came before the search was made to favour stoichiometric faces, and a rerun of most of its cases was still worse than predicting none. The calculated gaps of ZnO and β-Ga₂O₃ are only 2.50 and 4.19 eV, against a measured 3.35 (as quoted in Allen's thesis, University of Canterbury, 2008) and 4.88 (as quoted by Mock et al., Physical Review B 96, 245205, 2017), so hole barriers are probably too low. So these values are this method's, and aren't known to be a real contact's.", "properties": {}}, "notes": ["on this polar face the barrier is rough, as the potential's slope in the semiconductor's middle is followed in a straight line to the face", "every interface is clean and at 0 K; the search lets the outer 3 to 4 Å of each crystal mix, which for a reactive metal can take up most or all of the contact, as that may be only 11 Å thick", "the search is short and can miss the lowest arrangement, and the barriers have no image lowering or band bending", "the k-mesh is shifted to leave out the zone's centre, so states at a band's very edge aren't sampled; a negative barrier means that the Fermi level lies in the band, and its size is rough", "VASP supplied the band edges' small steps from the k-mesh to the true extrema, and the spin–orbit shift", "in choosing the cells, any more or less O than a stoichiometric face has was priced at whichever end of the semiconductor's range of chemical potentials favours it least", "the search could add or remove outer atoms, so the element that meets the contact needn't be the one that usually ends this face"], "caution": "Some of these results are doubtful; see the notes after them.", "electron_barrier_eV": -0.06, "hole_barrier_eV": 2.55, "hse06_band_gap_eV": 2.5, "interface_energy_J_per_m2": 0.62, "interface_energy_with_no_reservoir_J_per_m2": 0.67, "values_are": "means over the cells", "cells_without_a_result": 0, "barrier_standard_error_eV": 0.14, "barrier_standard_error_is": "from the 0.27 eV by which such a contact's cells usually scatter", "chemical_potentials_against_the_elements_eV": {"Zn": -1.64, "O": -1.64, "Pd": -0.07, "H": -0.07}, "cells": [{"contact_face": "(111)", "contact_strains_percent": [-1.5, -1.5], "area_angstrom2": 63.6, "formula": "H54O63Pd45Zn63", "electron_barrier_eV": 0.12, "hole_barrier_eV": 2.38, "interface_energy_J_per_m2": 0.63, "rough_electron_barrier_at_the_opposite_face_eV": 0.03, "k_mesh": [4, 4, 1], "largest_force_eV_per_angstrom": 0.075, "relaxation_settled": true, "thickest_mixed_layer_angstrom": 0.0, "contact_atoms": 99, "contact_atoms_over_3.6_angstrom_from_the_semiconductors": 60, "structure_from_the_learned_potential": {"lattice_angstrom": [[-1.619, 8.415, 0.0], [-6.478, -5.61, 0.0], [-3.932, 0.081, 37.256]], "species": ["H", "H", "H", "H", "Pd", "Pd", "Pd", "Pd", "Pd", "Pd", "Pd", "Pd", "Pd", "H", "H", "H", "H", "H", "H", "H", "H", "H", "H", "H", "H", "H", "H", "Zn", "O", "O", "O", "O", "O", "O", "O", "Zn", "Zn", "Zn", "Zn", "Zn", "Zn", "O", "O", "O", "O", "O", "O", "O", "Zn", "Zn", "Zn", "Zn", "Zn", "Zn", "Zn", "O", "O", "O", "O", "O", "O", "O", "Zn", "Zn", "Zn", "Zn", "Zn", "Zn", "Zn", "O", "O", "O", "O", "O", "O", "O", "Zn", "Zn", "Zn", "Zn", "Zn", "Zn", "Zn", "O", "O", "O", "O", "O", "O", "O", "Zn", "Zn", "Zn", "Zn", "Zn", "Zn", "Zn", "O", "O", "O", "O", "O", "O", "O", "Zn", "Zn", "Zn", "Zn", "Zn", "Zn", "Zn", "O", "O", "O", "O", "O", "O", "O", "Zn", "Zn", "Zn", "Zn", "Zn", "Zn", "Zn", "O", "O", "O", "O", "O", "O", "O", "Zn", "Zn", "Zn", "Zn", "Zn", "Zn", "Zn", "O", "O", "O", "O", "O", "O", "O", "Zn", "Zn", "Zn", "Zn", "Zn", "Zn", "Zn", "H", "H", "H", "H", "H", "H", "H", "H", "H", "Pd", "Pd", "Pd", "Pd", "Pd", "Pd", "Pd", "Pd", "Pd", "H", "H", "H", "H", "H", "H", "H", "H", "H", "Pd", "Pd", "Pd", "Pd", "Pd", "Pd", "Pd", "Pd", "Pd", "H", "H", "H", "H", "H", "H", "H", "H", "H", "Pd", "Pd", "Pd", "Pd", "Pd", "Pd", "Pd", "Pd", "Pd", "H", "H", "H", "H", "H", "H", "H", "H", "H", "Pd", "Pd", "Pd", "Pd", "Pd", "Pd", "Pd", "Pd", "Pd"], "cartesian_positions_angstrom": [[-3.587, 0.56, -15.576], [-1.454, 2.455, -15.635], [-5.209, -4.159, -15.584], [-3.002, -2.275, -15.54], [-1.433, 6.754, -14.066], [-0.916, 3.947, -14.089], [-3.59, 4.915, -14.08], [-3.064, 2.086, -14.049], [-5.758, 3.026, -14.058], [-5.22, 0.213, -13.954], [-0.34, 1.133, -14.021], [-4.673, -2.596, -13.924], [-2.541, -0.721, -13.967], [-4.129, 3.37, -13.352], [-6.322, 1.517, -13.3], [-1.964, 5.198, -13.324], [-5.823, -1.362, -13.282], [-0.892, -0.435, -13.319], [-1.418, 2.372, -13.309], [-3.615, 0.599, -13.256], [-5.22, -4.211, -13.238], [-3.018, -2.319, -13.236], [-6.843, 0.184, -11.833], [-3.217, 5.604, -11.707], [-4.892, 2.816, -11.704], [-1.639, 2.797, -11.684], [-1.596, 8.423, -11.678], [-4.697, -1.025, -11.451], [-6.537, 0.017, -10.915], [-4.864, -2.822, -10.859], [-3.214, 5.601, -10.726], [-4.872, 2.82, -10.723], [-1.643, 2.801, -10.704], [-1.607, 8.407, -10.699], [-3.224, 0.002, -10.854], [-3.283, 1.725, -10.12], [-6.373, -3.651, -10.115], [-1.743, -0.879, -10.112], [-4.967, 4.776, -10.107], [-6.458, 1.811, -10.058], [-1.57, 4.668, -10.046], [-6.477, 1.868, -8.151], [-6.484, -3.751, -8.176], [-3.232, 1.882, -8.179], [-4.851, 4.664, -8.172], [-1.604, -0.94, -8.174], [-1.62, 4.683, -8.141], [-4.871, -0.927, -8.078], [-3.283, -0.025, -7.545], [-4.861, -2.753, -7.541], [-6.43, -0.027, -7.484], [-4.843, 2.806, -7.496], [-1.628, 8.418, -7.497], [-1.617, 2.79, -7.498], [-3.254, 5.617, -7.493], [-4.859, -2.816, -5.546], [-6.489, 0.008, -5.514], [-3.227, 0.006, -5.548], [-4.856, 2.804, -5.541], [-0.0, 0.002, -5.541], [-1.621, 2.808, -5.542], [-3.243, 5.61, -5.539], [-6.473, -3.735, -4.9], [-1.623, 4.676, -4.895], [-4.851, -0.939, -4.918], [-6.479, 1.873, -4.895], [-1.624, -0.93, -4.899], [-3.237, 1.861, -4.899], [-4.868, 4.676, -4.899], [-6.478, -3.74, -2.929], [-1.619, 4.675, -2.929], [-4.858, -0.935, -2.929], [-6.478, 1.87, -2.929], [-1.619, -0.935, -2.929], [-3.239, 1.87, -2.929], [-4.858, 4.675, -2.929], [-4.858, -2.805, -2.296], [-6.478, 0.0, -2.296], [-3.239, 0.0, -2.296], [-4.858, 2.805, -2.296], [0.0, 0.0, -2.296], [-1.619, 2.805, -2.296], [-3.239, 5.61, -2.296], [-4.858, -2.805, -0.316], [-6.478, 0.0, -0.316], [-3.239, 0.0, -0.316], [-4.858, 2.805, -0.316], [0.0, 0.0, -0.316], [-1.619, 2.805, -0.316], [-3.239, 5.61, -0.316], [-6.478, -3.74, 0.316], [-1.619, 4.675, 0.316], [-4.858, -0.935, 0.316], [-6.478, 1.87, 0.316], [-1.619, -0.935, 0.316], [-3.239, 1.87, 0.316], [-4.858, 4.675, 0.316], [-6.478, -3.74, 2.296], [-1.619, 4.675, 2.296], [-4.858, -0.935, 2.296], [-6.478, 1.87, 2.296], [-1.619, -0.935, 2.296], [-3.239, 1.87, 2.296], [-4.858, 4.675, 2.296], [-4.858, -2.805, 2.929], [-6.478, 0.0, 2.929], [-3.239, 0.0, 2.929], [-4.858, 2.805, 2.929], [0.0, 0.0, 2.929], [-1.619, 2.805, 2.929], [-3.239, 5.61, 2.929], [-4.858, -2.806, 4.912], [-6.479, 0.001, 4.914], [-3.239, 0.0, 4.91], [-4.859, 2.805, 4.913], [0.0, 0.001, 4.912], [-1.618, 2.806, 4.914], [-3.239, 5.609, 4.914], [-6.477, -3.741, 5.529], [-1.62, 4.674, 5.53], [-4.858, -0.936, 5.523], [-6.479, 1.87, 5.529], [-1.62, -0.935, 5.524], [-3.24, 1.868, 5.524], [-4.859, 4.673, 5.529], [-1.621, -0.934, 7.51], [-4.856, -0.935, 7.509], [-3.239, 1.866, 7.51], [-4.86, 4.673, 7.518], [-6.475, -3.741, 7.518], [-6.48, 1.871, 7.518], [-1.621, 4.674, 7.522], [-1.623, 2.797, 8.118], [-6.472, -0.002, 8.118], [-3.244, 5.615, 8.119], [-4.855, 2.8, 8.124], [-4.858, -2.8, 8.127], [-0.007, -0.003, 8.127], [-3.24, -0.002, 8.129], [-6.471, -0.0, 10.109], [-3.25, 5.616, 10.11], [-1.622, 2.792, 10.11], [-4.85, 2.797, 10.112], [-4.86, -2.794, 10.115], [-0.013, -0.008, 10.116], [-3.241, -0.004, 10.111], [-1.624, 4.672, 10.713], [-4.87, 4.673, 10.746], [-6.474, 1.873, 10.743], [-6.475, -3.751, 10.75], [-3.228, 1.858, 10.809], [-4.862, -0.921, 10.818], [-1.635, -0.945, 10.822], [-4.336, 1.273, 12.523], [-3.746, -1.62, 12.532], [-1.542, 0.346, 12.532], [-4.793, 4.034, 12.579], [-5.909, -3.394, 12.58], [-7.018, 2.167, 12.577], [-2.614, 5.916, 12.594], [-6.475, -0.674, 12.598], [-2.144, 3.16, 12.603], [-3.209, -0.002, 13.167], [-6.449, 3.742, 13.251], [-5.917, 0.936, 13.286], [-4.287, 5.602, 13.301], [-1.044, 1.876, 13.307], [-3.724, 2.78, 13.324], [-5.358, -1.835, 13.338], [-2.166, 7.469, 13.329], [-1.592, 4.676, 13.342], [-4.827, -0.324, 15.011], [-2.115, -1.257, 15.027], [-5.356, 2.496, 15.018], [-2.654, 1.564, 15.019], [-6.441, -4.988, 15.022], [-4.282, -3.116, 15.031], [-3.2, 4.362, 15.049], [-7.526, 0.618, 15.048], [-6.977, -2.185, 15.052], [-3.736, -1.55, 15.822], [-4.282, 1.236, 15.795], [-1.591, 0.314, 15.816], [-6.985, 2.187, 15.806], [-4.824, 4.048, 15.825], [-5.896, -3.428, 15.832], [-6.44, -0.616, 15.846], [-2.67, 5.92, 15.862], [-2.122, 3.115, 15.847], [-4.267, 5.607, 17.493], [-6.43, 3.744, 17.468], [-3.739, 2.808, 17.485], [-2.129, 7.462, 17.493], [-5.905, 0.925, 17.457], [-3.189, -0.016, 17.466], [-1.581, 4.679, 17.492], [-5.354, -1.881, 17.492], [-1.041, 1.87, 17.48], [-5.362, 2.489, 18.266], [-7.516, 0.626, 18.302], [-4.82, -0.305, 18.313], [-3.197, 4.357, 18.351], [-6.978, -2.181, 18.309], [-4.274, -3.118, 18.304], [-2.665, 1.552, 18.283], [-6.437, -4.994, 18.312], [-2.123, -1.248, 18.316], [-4.799, 4.128, 19.935], [-7.067, 2.25, 19.804], [-4.297, 1.139, 19.816], [-2.728, 5.912, 19.996], [-6.384, -0.632, 19.86], [-3.705, -1.604, 19.985], [-2.172, 3.193, 19.802], [-5.875, -3.42, 19.892], [-1.576, 0.267, 19.927], [-5.908, 0.938, 20.762], [-1.579, 4.674, 20.826], [-5.363, -1.867, 20.786], [-3.744, 2.794, 20.775], [-1.059, 1.885, 20.78], [-6.448, 3.741, 20.748], [-3.203, -0.006, 20.784], [-2.128, 7.472, 20.795], [-4.287, 5.607, 20.831]]}, "structure_relaxed_in_r2scan": {"lattice_angstrom": [[-1.619, 8.415, 0.0], [-6.478, -5.61, 0.0], [-3.902, 0.134, 37.22]], "species": ["H", "H", "H", "H", "Pd", "Pd", "Pd", "Pd", "Pd", "Pd", "Pd", "Pd", "Pd", "H", "H", "H", "H", "H", "H", "H", "H", "H", "H", "H", "H", "H", "H", "Zn", "O", "O", "O", "O", "O", "O", "O", "Zn", "Zn", "Zn", "Zn", "Zn", "Zn", "O", "O", "O", "O", "O", "O", "O", "Zn", "Zn", "Zn", "Zn", "Zn", "Zn", "Zn", "O", "O", "O", "O", "O", "O", "O", "Zn", "Zn", "Zn", "Zn", "Zn", "Zn", "Zn", "O", "O", "O", "O", "O", "O", "O", "Zn", "Zn", "Zn", "Zn", "Zn", "Zn", "Zn", "O", "O", "O", "O", "O", "O", "O", "Zn", "Zn", "Zn", "Zn", "Zn", "Zn", "Zn", "O", "O", "O", "O", "O", "O", "O", "Zn", "Zn", "Zn", "Zn", "Zn", "Zn", "Zn", "O", "O", "O", "O", "O", "O", "O", "Zn", "Zn", "Zn", "Zn", "Zn", "Zn", "Zn", "O", "O", "O", "O", "O", "O", "O", "Zn", "Zn", "Zn", "Zn", "Zn", "Zn", "Zn", "O", "O", "O", "O", "O", "O", "O", "Zn", "Zn", "Zn", "Zn", "Zn", "Zn", "Zn", "H", "H", "H", "H", "H", "H", "H", "H", "H", "Pd", "Pd", "Pd", "Pd", "Pd", "Pd", "Pd", "Pd", "Pd", "H", "H", "H", "H", "H", "H", "H", "H", "H", "Pd", "Pd", "Pd", "Pd", "Pd", "Pd", "Pd", "Pd", "Pd", "H", "H", "H", "H", "H", "H", "H", "H", "H", "Pd", "Pd", "Pd", "Pd", "Pd", "Pd", "Pd", "Pd", "Pd", "H", "H", "H", "H", "H", "H", "H", "H", "H", "Pd", "Pd", "Pd", "Pd", "Pd", "Pd", "Pd", "Pd", "Pd"], "cartesian_positions_angstrom": [[-3.592, 0.488, -15.592], [-1.468, 2.358, -15.649], [-5.236, -4.229, -15.588], [-3.043, -2.366, -15.579], [-1.425, 6.767, -14.044], [-0.891, 3.949, -14.068], [-3.578, 4.908, -14.062], [-3.039, 2.092, -14.062], [-5.731, 3.034, -14.031], [-5.192, 0.215, -13.954], [-0.315, 1.146, -14.042], [-4.656, -2.586, -13.886], [-2.516, -0.718, -13.986], [-4.097, 3.371, -13.35], [-6.286, 1.52, -13.35], [-1.958, 5.213, -13.376], [-5.794, -1.317, -13.282], [-0.883, -0.37, -13.344], [-1.384, 2.39, -13.323], [-3.578, 0.623, -13.261], [-5.222, -4.18, -13.225], [-2.974, -2.278, -13.231], [-6.837, 0.195, -11.84], [-3.23, 5.574, -11.699], [-4.906, 2.849, -11.695], [-1.661, 2.79, -11.68], [-1.63, 8.452, -11.676], [-4.69, -1.03, -11.525], [-6.547, 0.031, -10.919], [-4.867, -2.776, -10.784], [-3.208, 5.595, -10.718], [-4.879, 2.839, -10.714], [-1.663, 2.793, -10.701], [-1.624, 8.418, -10.698], [-3.265, -0.013, -10.793], [-3.306, 1.724, -10.112], [-6.382, -3.64, -10.115], [-1.755, -0.881, -10.114], [-4.965, 4.794, -10.094], [-6.468, 1.821, -10.072], [-1.561, 4.665, -10.053], [-6.483, 1.87, -8.16], [-6.492, -3.751, -8.169], [-3.237, 1.884, -8.168], [-4.852, 4.662, -8.156], [-1.604, -0.945, -8.17], [-1.622, 4.681, -8.147], [-4.876, -0.926, -8.031], [-3.278, -0.024, -7.545], [-4.866, -2.759, -7.54], [-6.441, -0.018, -7.482], [-4.851, 2.804, -7.495], [-1.63, 8.419, -7.498], [-1.62, 2.794, -7.496], [-3.252, 5.616, -7.492], [-4.861, -2.821, -5.537], [-6.493, 0.01, -5.506], [-3.224, 0.006, -5.541], [-4.856, 2.802, -5.537], [-0.0, 0.001, -5.54], [-1.621, 2.807, -5.538], [-3.243, 5.608, -5.535], [-6.474, -3.736, -4.902], [-1.623, 4.675, -4.896], [-4.852, -0.938, -4.928], [-6.479, 1.874, -4.896], [-1.623, -0.932, -4.902], [-3.237, 1.86, -4.901], [-4.868, 4.675, -4.902], [-6.478, -3.74, -2.929], [-1.619, 4.675, -2.929], [-4.858, -0.935, -2.929], [-6.478, 1.87, -2.929], [-1.619, -0.935, -2.929], [-3.239, 1.87, -2.929], [-4.858, 4.675, -2.929], [-4.858, -2.805, -2.296], [-6.478, 0.0, -2.296], [-3.239, 0.0, -2.296], [-4.858, 2.805, -2.296], [0.0, 0.0, -2.296], [-1.619, 2.805, -2.296], [-3.239, 5.61, -2.296], [-4.858, -2.805, -0.316], [-6.478, 0.0, -0.316], [-3.239, 0.0, -0.316], [-4.858, 2.805, -0.316], [0.0, 0.0, -0.316], [-1.619, 2.805, -0.316], [-3.239, 5.61, -0.316], [-6.478, -3.74, 0.316], [-1.619, 4.675, 0.316], [-4.858, -0.935, 0.316], [-6.478, 1.87, 0.316], [-1.619, -0.935, 0.316], [-3.239, 1.87, 0.316], [-4.858, 4.675, 0.316], [-6.478, -3.74, 2.296], [-1.619, 4.675, 2.296], [-4.858, -0.935, 2.296], [-6.478, 1.87, 2.296], [-1.619, -0.935, 2.296], [-3.239, 1.87, 2.296], [-4.858, 4.675, 2.296], [-4.858, -2.805, 2.929], [-6.478, 0.0, 2.929], [-3.239, 0.0, 2.929], [-4.858, 2.805, 2.929], [0.0, 0.0, 2.929], [-1.619, 2.805, 2.929], [-3.239, 5.61, 2.929], [-4.857, -2.806, 4.909], [-6.479, -0.001, 4.911], [-3.239, -0.001, 4.908], [-4.859, 2.805, 4.91], [0.0, -0.0, 4.91], [-1.618, 2.806, 4.911], [-3.238, 5.607, 4.911], [-6.476, -3.741, 5.536], [-1.62, 4.675, 5.542], [-4.858, -0.936, 5.532], [-6.478, 1.87, 5.536], [-1.62, -0.936, 5.533], [-3.239, 1.869, 5.532], [-4.858, 4.674, 5.538], [-1.622, -0.934, 7.513], [-4.857, -0.935, 7.513], [-3.239, 1.868, 7.512], [-4.859, 4.675, 7.521], [-6.475, -3.741, 7.518], [-6.477, 1.87, 7.519], [-1.62, 4.676, 7.528], [-1.621, 2.798, 8.136], [-6.47, 0.001, 8.141], [-3.244, 5.616, 8.142], [-4.855, 2.803, 8.142], [-4.859, -2.8, 8.146], [-0.004, -0.003, 8.141], [-3.24, -0.0, 8.143], [-6.466, 0.004, 10.127], [-3.246, 5.618, 10.131], [-1.616, 2.795, 10.121], [-4.849, 2.803, 10.123], [-4.86, -2.796, 10.127], [-0.006, -0.008, 10.121], [-3.24, 0.003, 10.121], [-1.618, 4.674, 10.74], [-4.869, 4.677, 10.785], [-6.47, 1.879, 10.782], [-6.474, -3.752, 10.782], [-3.229, 1.867, 10.819], [-4.854, -0.926, 10.841], [-1.628, -0.934, 10.827], [-4.338, 1.235, 12.573], [-3.778, -1.661, 12.554], [-1.556, 0.274, 12.565], [-4.816, 4.006, 12.61], [-5.952, -3.451, 12.613], [-7.035, 2.1, 12.601], [-2.656, 5.861, 12.668], [-6.496, -0.712, 12.64], [-2.177, 3.106, 12.634], [-3.24, -0.078, 13.178], [-6.48, 3.668, 13.241], [-5.936, 0.864, 13.319], [-4.327, 5.534, 13.345], [-1.078, 1.803, 13.334], [-3.755, 2.715, 13.356], [-5.386, -1.91, 13.361], [-2.192, 7.406, 13.373], [-1.619, 4.605, 13.375], [-4.85, -0.303, 14.985], [-2.085, -1.238, 14.986], [-5.332, 2.514, 14.98], [-2.627, 1.644, 14.964], [-6.452, -4.974, 15.013], [-4.285, -3.06, 14.989], [-3.198, 4.35, 15.038], [-7.551, 0.683, 14.972], [-6.962, -2.165, 14.989], [-3.746, -1.562, 15.881], [-4.279, 1.22, 15.794], [-1.599, 0.296, 15.856], [-6.989, 2.17, 15.821], [-4.832, 4.032, 15.85], [-5.899, -3.44, 15.833], [-6.452, -0.631, 15.864], [-2.678, 5.907, 15.874], [-2.122, 3.101, 15.897], [-4.297, 5.679, 17.411], [-6.39, 3.792, 17.389], [-3.736, 2.855, 17.449], [-2.124, 7.492, 17.445], [-5.909, 0.958, 17.425], [-3.076, 0.031, 17.29], [-1.509, 4.711, 17.336], [-5.344, -1.844, 17.41], [-1.09, 1.963, 17.352], [-5.362, 2.492, 18.267], [-7.523, 0.626, 18.297], [-4.821, -0.299, 18.322], [-3.196, 4.371, 18.357], [-6.97, -2.172, 18.319], [-4.275, -3.115, 18.323], [-2.67, 1.553, 18.291], [-6.434, -4.987, 18.324], [-2.121, -1.242, 18.336], [-4.737, 4.152, 19.917], [-7.175, 2.419, 19.665], [-4.298, 1.135, 19.713], [-2.699, 5.929, 19.966], [-6.241, -0.613, 19.694], [-3.695, -1.588, 19.946], [-2.234, 3.319, 19.653], [-5.858, -3.401, 19.841], [-1.552, 0.288, 19.86], [-5.874, 0.916, 20.747], [-1.589, 4.666, 20.813], [-5.351, -1.86, 20.774], [-3.724, 2.809, 20.748], [-1.027, 1.858, 20.785], [-6.432, 3.742, 20.742], [-3.19, -0.011, 20.78], [-2.105, 7.477, 20.784], [-4.273, 5.611, 20.828]]}}, {"contact_face": "(311)", "contact_strains_percent": [1.0, -3.3], "area_angstrom2": 54.5, "formula": "H41O54Pd36Zn54", "electron_barrier_eV": -0.09, "hole_barrier_eV": 2.59, "interface_energy_J_per_m2": 0.65, "rough_electron_barrier_at_the_opposite_face_eV": 0.43, "k_mesh": [6, 4, 1], "largest_force_eV_per_angstrom": 0.113, "relaxation_settled": true, "thickest_mixed_layer_angstrom": 0.0, "contact_atoms": 77, "contact_atoms_over_3.6_angstrom_from_the_semiconductors": 47, "structure_from_the_learned_potential": {"lattice_angstrom": [[0.0, 5.61, 0.0], [-9.716, 0.0, 0.0], [-3.188, 1.627, 36.248]], "species": ["Pd", "Pd", "Pd", "Pd", "H", "H", "H", "H", "Pd", "Pd", "Pd", "Pd", "H", "H", "H", "Pd", "H", "Pd", "H", "Pd", "H", "Pd", "H", "H", "H", "O", "O", "O", "O", "O", "O", "Zn", "Zn", "Zn", "Zn", "Zn", "Zn", "O", "O", "O", "O", "O", "O", "Zn", "Zn", "Zn", "Zn", "Zn", "Zn", "O", "O", "O", "O", "O", "O", "Zn", "Zn", "Zn", "Zn", "Zn", "Zn", "O", "O", "O", "O", "O", "O", "Zn", "Zn", "Zn", "Zn", "Zn", "Zn", "O", "O", "O", "O", "O", "O", "Zn", "Zn", "Zn", "Zn", "Zn", "Zn", "O", "O", "O", "O", "O", "O", "Zn", "Zn", "Zn", "Zn", "Zn", "Zn", "O", "O", "O", "O", "O", "O", "Zn", "Zn", "Zn", "Zn", "Zn", "Zn", "O", "O", "O", "O", "O", "O", "Zn", "Zn", "Zn", "Zn", "Zn", "Zn", "O", "O", "O", "O", "O", "O", "Zn", "Zn", "Zn", "Zn", "Zn", "Zn", "H", "H", "H", "H", "H", "H", "Pd", "Pd", "H", "H", "Pd", "Pd", "Pd", "Pd", "Pd", "Pd", "H", "H", "H", "H", "Pd", "Pd", "Pd", "Pd", "H", "H", "H", "H", "Pd", "Pd", "Pd", "Pd", "H", "H", "H", "H", "Pd", "Pd", "Pd", "Pd", "H", "H", "H", "H", "Pd", "Pd", "Pd", "Pd", "H", "H", "H", "H"], "cartesian_positions_angstrom": [[-3.86, 5.248, -15.588], [-8.727, 3.952, -15.583], [-8.725, 1.132, -15.576], [-3.856, 2.439, -15.565], [-5.488, 3.205, -15.0], [-9.462, 5.329, -14.62], [-9.351, 2.553, -14.588], [-4.794, 0.581, -14.273], [-1.608, 4.064, -14.243], [-1.602, 1.299, -14.255], [-6.33, 1.734, -14.143], [-6.444, 4.584, -14.043], [-7.349, 0.45, -13.369], [-7.066, 3.136, -13.275], [-2.895, 1.688, -13.074], [-9.179, 5.507, -12.951], [-2.888, 4.213, -13.091], [-8.818, 2.704, -12.982], [-0.425, 3.971, -12.926], [-4.121, 2.976, -12.898], [-0.438, 1.407, -12.937], [-3.9, 0.185, -12.866], [-5.106, 4.498, -12.851], [-6.482, 5.582, -11.617], [-1.645, 2.773, -11.592], [-8.138, 2.785, -10.81], [-9.665, 5.59, -10.737], [-3.246, 0.015, -10.726], [-4.842, 2.809, -10.725], [-6.481, 5.605, -10.643], [-1.621, 2.801, -10.621], [-6.494, 1.972, -10.196], [-1.605, 4.78, -10.164], [-8.15, 4.581, -10.1], [-9.641, 1.8, -10.097], [-4.781, 4.626, -10.088], [-3.318, 1.827, -10.071], [-6.484, 1.877, -8.195], [-1.617, 4.68, -8.173], [-8.089, 4.666, -8.136], [-0.001, 1.869, -8.133], [-4.858, 4.681, -8.123], [-3.238, 1.874, -8.109], [-9.717, 5.6, -7.509], [-4.877, 2.801, -7.509], [-6.479, 0.02, -7.524], [-3.228, 5.604, -7.5], [-8.089, 2.795, -7.503], [-1.616, 2.82, -7.514], [-6.478, 0.006, -5.546], [-8.096, 2.804, -5.533], [-3.237, 0.0, -5.528], [-4.863, 2.806, -5.535], [0.001, -0.001, -5.536], [-1.618, 2.809, -5.538], [-8.094, 4.676, -4.906], [-0.002, 1.87, -4.905], [-4.862, 4.677, -4.907], [-6.478, 1.868, -4.9], [-1.618, 4.674, -4.9], [-3.239, 1.873, -4.907], [-8.097, 4.675, -2.929], [0.0, 1.87, -2.929], [-4.858, 4.675, -2.929], [-6.478, 1.87, -2.929], [-1.619, 4.675, -2.929], [-3.239, 1.87, -2.929], [-6.478, 0.0, -2.296], [-8.097, 2.805, -2.296], [-3.239, 0.0, -2.296], [-4.858, 2.805, -2.296], [0.0, 0.0, -2.296], [-1.619, 2.805, -2.296], [-6.478, 0.0, -0.316], [-8.097, 2.805, -0.316], [-3.239, 0.0, -0.316], [-4.858, 2.805, -0.316], [0.0, 0.0, -0.316], [-1.619, 2.805, -0.316], [-8.097, 4.675, 0.316], [0.0, 1.87, 0.316], [-4.858, 4.675, 0.316], [-6.478, 1.87, 0.316], [-1.619, 4.675, 0.316], [-3.239, 1.87, 0.316], [-8.097, 4.675, 2.296], [0.0, 1.87, 2.296], [-4.858, 4.675, 2.296], [-6.478, 1.87, 2.296], [-1.619, 4.675, 2.296], [-3.239, 1.87, 2.296], [-6.478, 0.0, 2.929], [-8.097, 2.805, 2.929], [-3.239, 0.0, 2.929], [-4.858, 2.805, 2.929], [0.0, 0.0, 2.929], [-1.619, 2.805, 2.929], [-6.479, 0.003, 4.921], [-8.097, 2.802, 4.912], [-3.238, -0.002, 4.912], [-4.861, 2.802, 4.912], [-0.002, -0.002, 4.912], [-1.62, 2.808, 4.92], [-8.102, 4.67, 5.517], [0.002, 1.866, 5.521], [-4.856, 4.669, 5.517], [-6.479, 1.875, 5.534], [-1.62, 4.68, 5.534], [-3.242, 1.866, 5.519], [-8.107, 4.661, 7.507], [-3.245, 1.859, 7.509], [-9.712, 1.859, 7.512], [-4.853, 4.66, 7.506], [-1.619, 4.694, 7.53], [-6.48, 1.886, 7.532], [-6.48, 5.603, 8.061], [-1.622, 2.804, 8.073], [-9.703, -0.001, 8.141], [-3.256, -0.002, 8.135], [-8.114, 2.804, 8.142], [-4.846, 2.801, 8.14], [-1.622, 2.82, 10.048], [-6.481, 5.601, 10.039], [-9.661, -0.008, 10.147], [-3.302, -0.01, 10.14], [-8.154, 2.794, 10.149], [-4.811, 2.788, 10.148], [-1.626, 4.698, 10.698], [-6.485, 1.86, 10.69], [-0.058, 1.858, 10.786], [-4.912, 4.653, 10.782], [-8.049, 4.66, 10.799], [-3.189, 1.857, 10.787], [-0.438, 2.101, 12.711], [-5.289, 4.608, 12.701], [-2.91, 2.062, 12.735], [-0.534, 4.878, 12.826], [-7.769, 4.62, 12.778], [-5.387, 1.803, 12.806], [-1.674, 0.7, 12.888], [-6.538, 0.426, 12.928], [-7.671, 1.804, 12.874], [-2.815, 4.881, 12.861], [-1.694, 3.491, 12.987], [-6.537, 3.25, 12.922], [-8.999, 4.927, 14.055], [-8.978, 2.122, 14.036], [-4.136, 1.872, 14.052], [-4.119, 4.676, 14.061], [-0.379, 1.081, 15.145], [-5.302, 5.687, 15.216], [-5.296, 2.877, 15.215], [-0.36, 3.823, 15.147], [-6.599, 1.602, 15.563], [-1.745, 5.138, 15.59], [-1.734, 2.331, 15.596], [-6.592, 4.408, 15.566], [-2.954, 0.989, 15.616], [-2.98, 3.746, 15.514], [-7.679, 2.934, 16.048], [-7.717, 5.736, 15.968], [-4.253, 5.942, 16.704], [-4.237, 3.138, 16.69], [-9.151, 0.907, 16.701], [-9.146, 3.719, 16.704], [-0.662, 2.632, 17.649], [-0.886, 5.425, 17.287], [-5.484, 4.138, 17.749], [-5.502, 1.329, 17.756], [-1.897, 1.125, 18.147], [-1.885, 3.934, 18.157], [-6.765, 2.875, 18.1], [-6.782, 5.677, 18.114], [-8.007, 3.874, 19.024], [-8.007, 1.102, 19.014], [-3.28, 5.767, 19.034], [-3.269, 2.96, 19.092], [-9.323, 2.395, 19.332], [-9.313, 5.199, 19.44], [-4.482, 4.4, 19.315], [-4.486, 1.596, 19.326], [-5.808, 5.399, 20.43], [-5.786, 2.569, 20.422], [-0.851, 1.024, 19.709], [-0.894, 3.833, 19.722]]}, "structure_relaxed_in_r2scan": {"lattice_angstrom": [[0.0, 5.61, 0.0], [-9.716, 0.0, 0.0], [-3.132, 1.536, 36.239]], "species": ["Pd", "Pd", "Pd", "Pd", "H", "H", "H", "H", "Pd", "Pd", "Pd", "Pd", "H", "H", "H", "Pd", "H", "Pd", "H", "Pd", "H", "Pd", "H", "H", "H", "O", "O", "O", "O", "O", "O", "Zn", "Zn", "Zn", "Zn", "Zn", "Zn", "O", "O", "O", "O", "O", "O", "Zn", "Zn", "Zn", "Zn", "Zn", "Zn", "O", "O", "O", "O", "O", "O", "Zn", "Zn", "Zn", "Zn", "Zn", "Zn", "O", "O", "O", "O", "O", "O", "Zn", "Zn", "Zn", "Zn", "Zn", "Zn", "O", "O", "O", "O", "O", "O", "Zn", "Zn", "Zn", "Zn", "Zn", "Zn", "O", "O", "O", "O", "O", "O", "Zn", "Zn", "Zn", "Zn", "Zn", "Zn", "O", "O", "O", "O", "O", "O", "Zn", "Zn", "Zn", "Zn", "Zn", "Zn", "O", "O", "O", "O", "O", "O", "Zn", "Zn", "Zn", "Zn", "Zn", "Zn", "O", "O", "O", "O", "O", "O", "Zn", "Zn", "Zn", "Zn", "Zn", "Zn", "H", "H", "H", "H", "H", "H", "Pd", "Pd", "H", "H", "Pd", "Pd", "Pd", "Pd", "Pd", "Pd", "H", "H", "H", "H", "Pd", "Pd", "Pd", "Pd", "H", "H", "H", "H", "Pd", "Pd", "Pd", "Pd", "H", "H", "H", "H", "Pd", "Pd", "Pd", "Pd", "H", "H", "H", "H", "Pd", "Pd", "Pd", "Pd", "H", "H", "H", "H"], "cartesian_positions_angstrom": [[-3.89, 5.336, -15.594], [-8.733, 4.05, -15.602], [-8.743, 1.234, -15.595], [-3.912, 2.524, -15.56], [-5.561, 3.141, -14.942], [-9.422, 5.409, -14.655], [-9.325, 2.639, -14.618], [-4.9, 0.479, -14.251], [-1.62, 4.138, -14.222], [-1.65, 1.406, -14.212], [-6.334, 1.635, -14.096], [-6.414, 4.49, -14.006], [-7.36, 0.382, -13.346], [-7.068, 3.043, -13.263], [-2.863, 1.606, -12.978], [-9.172, 5.562, -12.991], [-2.904, 4.187, -13.067], [-8.826, 2.748, -13.007], [-0.386, 4.028, -12.934], [-4.085, 2.89, -12.896], [-0.433, 1.453, -12.952], [-3.927, 0.116, -12.862], [-5.09, 4.393, -12.82], [-6.479, 5.559, -11.617], [-1.631, 2.762, -11.604], [-8.142, 2.785, -10.796], [-9.665, 5.596, -10.748], [-3.256, 0.007, -10.713], [-4.823, 2.804, -10.711], [-6.477, 5.597, -10.643], [-1.612, 2.798, -10.632], [-6.489, 1.971, -10.213], [-1.602, 4.778, -10.179], [-8.159, 4.585, -10.106], [-9.638, 1.797, -10.091], [-4.785, 4.622, -10.07], [-3.302, 1.821, -10.061], [-6.482, 1.874, -8.199], [-1.615, 4.678, -8.177], [-8.091, 4.667, -8.134], [-0.001, 1.867, -8.123], [-4.861, 4.678, -8.106], [-3.233, 1.872, -8.096], [-9.718, 5.599, -7.511], [-4.877, 2.795, -7.51], [-6.483, 0.021, -7.52], [-3.224, 5.6, -7.499], [-8.085, 2.795, -7.509], [-1.612, 2.822, -7.508], [-6.48, 0.003, -5.54], [-8.095, 2.801, -5.533], [-3.236, -0.004, -5.524], [-4.863, 2.801, -5.531], [0.001, -0.004, -5.534], [-1.617, 2.807, -5.53], [-8.094, 4.672, -4.909], [0.0, 1.867, -4.909], [-4.862, 4.674, -4.911], [-6.478, 1.867, -4.902], [-1.617, 4.674, -4.902], [-3.239, 1.871, -4.91], [-8.097, 4.675, -2.929], [0.0, 1.87, -2.929], [-4.858, 4.675, -2.929], [-6.478, 1.87, -2.929], [-1.619, 4.675, -2.929], [-3.239, 1.87, -2.929], [-6.478, 0.0, -2.296], [-8.097, 2.805, -2.296], [-3.239, 0.0, -2.296], [-4.858, 2.805, -2.296], [0.0, 0.0, -2.296], [-1.619, 2.805, -2.296], [-6.478, 0.0, -0.316], [-8.097, 2.805, -0.316], [-3.239, 0.0, -0.316], [-4.858, 2.805, -0.316], [0.0, 0.0, -0.316], [-1.619, 2.805, -0.316], [-8.097, 4.675, 0.316], [0.0, 1.87, 0.316], [-4.858, 4.675, 0.316], [-6.478, 1.87, 0.316], [-1.619, 4.675, 0.316], [-3.239, 1.87, 0.316], [-8.097, 4.675, 2.296], [0.0, 1.87, 2.296], [-4.858, 4.675, 2.296], [-6.478, 1.87, 2.296], [-1.619, 4.675, 2.296], [-3.239, 1.87, 2.296], [-6.478, 0.0, 2.929], [-8.097, 2.805, 2.929], [-3.239, 0.0, 2.929], [-4.858, 2.805, 2.929], [0.0, 0.0, 2.929], [-1.619, 2.805, 2.929], [-6.48, -0.001, 4.918], [-8.098, 2.796, 4.908], [-3.239, -0.008, 4.909], [-4.863, 2.796, 4.908], [-0.005, -0.008, 4.908], [-1.622, 2.805, 4.918], [-8.104, 4.665, 5.521], [0.0, 1.861, 5.522], [-4.858, 4.665, 5.521], [-6.48, 1.871, 5.542], [-1.622, 4.677, 5.542], [-3.245, 1.862, 5.523], [-8.111, 4.654, 7.504], [-3.252, 1.852, 7.507], [-9.716, 1.85, 7.506], [-4.857, 4.652, 7.505], [-1.625, 4.688, 7.534], [-6.484, 1.88, 7.534], [-6.484, 5.595, 8.077], [-1.624, 2.794, 8.082], [-9.703, -0.006, 8.156], [-3.264, -0.007, 8.151], [-8.12, 2.796, 8.156], [-4.848, 2.796, 8.159], [-1.627, 2.796, 10.052], [-6.488, 5.584, 10.046], [-9.667, -0.028, 10.157], [-3.313, -0.028, 10.149], [-8.165, 2.771, 10.154], [-4.815, 2.77, 10.159], [-1.633, 4.676, 10.702], [-6.491, 1.842, 10.712], [-0.066, 1.837, 10.82], [-4.925, 4.635, 10.819], [-8.053, 4.636, 10.82], [-3.192, 1.839, 10.811], [-0.47, 2.079, 12.722], [-5.313, 4.69, 12.721], [-2.912, 2.068, 12.765], [-0.562, 4.872, 12.822], [-7.753, 4.716, 12.744], [-5.412, 1.898, 12.832], [-1.69, 0.693, 12.892], [-6.527, 0.496, 12.977], [-7.648, 1.884, 12.826], [-2.808, 4.861, 12.825], [-1.693, 3.48, 12.994], [-6.542, 3.322, 12.912], [-8.994, 4.776, 14.022], [-8.964, 1.97, 13.999], [-4.138, 1.967, 14.054], [-4.096, 4.776, 14.025], [-0.391, 1.112, 15.243], [-5.232, 5.666, 15.264], [-5.302, 2.908, 15.318], [-0.395, 3.863, 15.259], [-6.593, 1.648, 15.596], [-1.722, 5.142, 15.577], [-1.728, 2.329, 15.592], [-6.574, 4.46, 15.59], [-2.939, 0.994, 15.6], [-2.909, 3.771, 15.67], [-7.682, 3.023, 15.845], [-7.77, 5.797, 15.687], [-4.22, 5.995, 16.716], [-4.226, 3.191, 16.722], [-9.1, 0.821, 16.707], [-9.102, 3.641, 16.716], [-0.67, 2.554, 17.582], [-0.907, 5.393, 17.347], [-5.52, 4.184, 17.752], [-5.526, 1.352, 17.746], [-1.862, 1.128, 18.138], [-1.861, 3.926, 18.129], [-6.724, 2.882, 18.125], [-6.732, 5.688, 18.134], [-8.068, 3.861, 18.909], [-8.076, 1.025, 18.998], [-3.36, 5.8, 18.908], [-3.304, 2.976, 19.12], [-9.293, 2.386, 19.322], [-9.297, 5.19, 19.387], [-4.459, 4.396, 19.362], [-4.463, 1.591, 19.363], [-5.855, 5.417, 20.472], [-5.82, 2.617, 20.359], [-0.815, 1.062, 19.778], [-0.908, 3.88, 19.698]]}}, {"contact_face": "(111)", "contact_strains_percent": [-3.3, -3.3], "area_angstrom2": 27.3, "formula": "H22O27Pd20Zn27", "electron_barrier_eV": -0.2, "hole_barrier_eV": 2.7, "interface_energy_J_per_m2": 0.42, "rough_electron_barrier_at_the_opposite_face_eV": -0.15, "k_mesh": [6, 6, 1], "largest_force_eV_per_angstrom": 0.041, "relaxation_settled": true, "thickest_mixed_layer_angstrom": 1.2, "contact_atoms": 42, "contact_atoms_over_3.6_angstrom_from_the_semiconductors": 25, "structure_from_the_learned_potential": {"lattice_angstrom": [[0.0, 5.61, 0.0], [-4.858, -2.805, 0.0], [-1.425, -2.783, 37.22]], "species": ["H", "H", "H", "Pd", "Pd", "Pd", "Pd", "H", "H", "H", "H", "H", "O", "O", "O", "Zn", "Zn", "Zn", "O", "O", "O", "Zn", "Zn", "Zn", "O", "O", "O", "Zn", "Zn", "Zn", "O", "O", "O", "Zn", "Zn", "Zn", "O", "O", "O", "Zn", "Zn", "Zn", "O", "O", "O", "Zn", "Zn", "Zn", "O", "O", "O", "Zn", "Zn", "Zn", "Zn", "O", "O", "O", "Zn", "Zn", "H", "O", "O", "O", "Zn", "Zn", "Zn", "H", "H", "H", "Pd", "Pd", "Pd", "Pd", "H", "H", "Pd", "Pd", "Pd", "Pd", "H", "H", "H", "H", "Pd", "Pd", "Pd", "Pd", "H", "H", "H", "H", "Pd", "Pd", "Pd", "Pd"], "cartesian_positions_angstrom": [[-3.26, -0.005, -15.613], [-0.831, 4.202, -14.714], [-3.234, 2.815, -14.716], [-0.045, 2.803, -13.934], [-2.455, 4.238, -13.903], [-2.421, 1.436, -13.932], [-0.018, 5.624, -13.816], [-3.999, 1.301, -13.137], [-4.078, -1.328, -13.067], [-1.683, 0.054, -13.07], [-1.615, 2.797, -11.74], [-3.239, 0.004, -11.667], [-1.617, 2.804, -10.756], [-3.238, 0.002, -10.688], [-4.856, 2.802, -10.746], [-3.311, 1.925, -10.123], [-1.535, 4.711, -10.125], [-0.008, 1.776, -10.123], [-1.627, 4.667, -8.165], [-3.225, 1.868, -8.163], [-0.002, 1.883, -8.164], [-4.858, 2.805, -7.519], [-3.238, 0.001, -7.507], [-1.618, 2.806, -7.495], [-3.239, 0.002, -5.543], [-0.0, 0.002, -5.553], [-1.619, 2.807, -5.535], [0.001, 1.869, -4.896], [-1.619, 4.678, -4.896], [-3.242, 1.871, -4.897], [0.0, 1.87, -2.929], [-1.619, 4.675, -2.929], [-3.239, 1.87, -2.929], [-3.239, 0.0, -2.296], [0.0, 0.0, -2.296], [-1.619, 2.805, -2.296], [-3.239, 0.0, -0.316], [0.0, 0.0, -0.316], [-1.619, 2.805, -0.316], [0.0, 1.87, 0.316], [-1.619, 4.675, 0.316], [-3.239, 1.87, 0.316], [0.0, 1.87, 2.296], [-1.619, 4.675, 2.296], [-3.239, 1.87, 2.296], [-3.239, 0.0, 2.929], [0.0, 0.0, 2.929], [-1.619, 2.805, 2.929], [-3.24, -0.003, 4.913], [0.002, 0.002, 4.911], [-1.621, 2.806, 4.932], [0.007, 1.863, 5.521], [-1.616, 4.689, 5.518], [-3.252, 1.859, 5.52], [-1.643, 2.817, 7.954], [-1.602, 4.707, 7.514], [-3.263, 1.841, 7.518], [-4.853, -0.939, 7.521], [-4.844, -2.792, 8.177], [-3.24, -0.024, 8.162], [-0.87, 2.348, 10.182], [-4.732, 2.789, 10.164], [-3.144, -0.111, 10.15], [-1.684, 2.834, 10.002], [-3.189, 1.702, 10.866], [-1.457, -0.914, 10.89], [-4.099, -1.369, 11.412], [-3.926, 1.28, 12.617], [-1.476, 0.052, 12.649], [-1.452, 2.698, 12.629], [-0.701, 4.154, 13.329], [-3.099, -0.078, 13.412], [-3.111, 2.761, 13.3], [-0.656, 1.374, 13.514], [-4.698, -2.781, 14.836], [-2.211, 1.393, 15.027], [-3.887, 1.349, 15.805], [-1.452, -0.067, 15.872], [-1.446, 2.763, 15.921], [-3.864, -1.459, 15.849], [-0.606, 1.391, 17.384], [-3.156, -0.058, 16.835], [-0.653, 4.15, 17.233], [-3.047, 2.969, 17.12], [-2.212, -1.442, 18.311], [-4.625, -2.854, 18.264], [-2.202, 1.354, 18.354], [-4.618, -0.032, 18.287], [-1.582, 0.151, 19.699], [-3.811, -1.32, 19.878], [-1.453, 2.864, 19.796], [-3.87, 1.404, 19.765], [-3.055, 2.845, 20.77], [-0.636, 4.251, 20.735], [-3.055, 0.043, 20.792], [-0.625, 1.451, 20.78]]}, "structure_relaxed_in_r2scan": {"lattice_angstrom": [[0.0, 5.61, 0.0], [-4.858, -2.805, 0.0], [-1.436, -2.826, 37.208]], "species": ["H", "H", "H", "Pd", "Pd", "Pd", "Pd", "H", "H", "H", "H", "H", "O", "O", "O", "Zn", "Zn", "Zn", "O", "O", "O", "Zn", "Zn", "Zn", "O", "O", "O", "Zn", "Zn", "Zn", "O", "O", "O", "Zn", "Zn", "Zn", "O", "O", "O", "Zn", "Zn", "Zn", "O", "O", "O", "Zn", "Zn", "Zn", "O", "O", "O", "Zn", "Zn", "Zn", "Zn", "O", "O", "O", "Zn", "Zn", "H", "O", "O", "O", "Zn", "Zn", "Zn", "H", "H", "H", "Pd", "Pd", "Pd", "Pd", "H", "H", "Pd", "Pd", "Pd", "Pd", "H", "H", "H", "H", "Pd", "Pd", "Pd", "Pd", "H", "H", "H", "H", "Pd", "Pd", "Pd", "Pd"], "cartesian_positions_angstrom": [[-3.26, 0.018, -15.573], [-0.845, 4.191, -14.736], [-3.215, 2.838, -14.761], [-0.034, 2.796, -13.931], [-2.466, 4.25, -13.911], [-2.423, 1.426, -13.933], [-0.013, 5.613, -13.873], [-4.015, 1.32, -13.142], [-4.111, -1.364, -13.076], [-1.659, 0.065, -13.085], [-1.615, 2.793, -11.752], [-3.237, 0.004, -11.675], [-1.616, 2.8, -10.764], [-3.236, -0.003, -10.696], [-4.852, 2.796, -10.681], [-3.297, 1.916, -10.118], [-1.541, 4.7, -10.126], [-0.008, 1.782, -10.13], [-1.632, 4.66, -8.158], [-3.218, 1.861, -8.153], [-0.001, 1.886, -8.16], [-4.857, 2.804, -7.536], [-3.237, -0.004, -7.501], [-1.615, 2.803, -7.49], [-3.238, -0.0, -5.536], [0.0, -0.0, -5.56], [-1.619, 2.805, -5.527], [0.002, 1.864, -4.901], [-1.615, 4.679, -4.901], [-3.244, 1.871, -4.902], [0.0, 1.87, -2.929], [-1.619, 4.675, -2.929], [-3.239, 1.87, -2.929], [-3.239, 0.0, -2.296], [0.0, 0.0, -2.296], [-1.619, 2.805, -2.296], [-3.239, 0.0, -0.316], [0.0, 0.0, -0.316], [-1.619, 2.805, -0.316], [0.0, 1.87, 0.316], [-1.619, 4.675, 0.316], [-3.239, 1.87, 0.316], [0.0, 1.87, 2.296], [-1.619, 4.675, 2.296], [-3.239, 1.87, 2.296], [-3.239, 0.0, 2.929], [0.0, 0.0, 2.929], [-1.619, 2.805, 2.929], [-3.242, -0.003, 4.906], [0.001, 0.003, 4.905], [-1.623, 2.805, 4.927], [0.006, 1.865, 5.529], [-1.617, 4.69, 5.524], [-3.253, 1.859, 5.527], [-1.646, 2.818, 7.971], [-1.607, 4.707, 7.511], [-3.267, 1.842, 7.515], [-4.856, -0.938, 7.52], [-4.849, -2.791, 8.194], [-3.243, -0.021, 8.185], [-0.874, 2.346, 10.192], [-4.749, 2.795, 10.168], [-3.152, -0.103, 10.161], [-1.69, 2.831, 10.005], [-3.212, 1.707, 10.895], [-1.47, -0.906, 10.925], [-4.107, -1.369, 11.433], [-3.872, 1.322, 12.664], [-1.472, 0.032, 12.682], [-1.412, 2.72, 12.655], [-0.678, 4.16, 13.343], [-3.093, -0.081, 13.408], [-3.081, 2.781, 13.301], [-0.648, 1.374, 13.537], [-4.701, -2.786, 14.849], [-2.219, 1.38, 14.999], [-3.891, 1.354, 15.824], [-1.465, -0.064, 15.892], [-1.451, 2.771, 15.906], [-3.872, -1.446, 15.849], [-0.585, 1.375, 17.395], [-3.164, -0.032, 16.9], [-0.637, 4.215, 17.123], [-2.999, 2.992, 17.052], [-2.217, -1.448, 18.318], [-4.628, -2.859, 18.281], [-2.204, 1.35, 18.37], [-4.621, -0.04, 18.312], [-1.606, 0.142, 19.688], [-3.79, -1.328, 19.808], [-1.47, 2.848, 19.734], [-3.882, 1.391, 19.678], [-3.064, 2.83, 20.769], [-0.642, 4.221, 20.754], [-3.059, 0.016, 20.817], [-0.633, 1.427, 20.795]]}}, {"contact_face": "(311)", "contact_strains_percent": [1.0, -3.3], "area_angstrom2": 54.5, "formula": "H40O54Pd36Zn54", "electron_barrier_eV": -0.05, "hole_barrier_eV": 2.55, "interface_energy_J_per_m2": 0.8, "rough_electron_barrier_at_the_opposite_face_eV": 0.33, "k_mesh": [4, 4, 1], "largest_force_eV_per_angstrom": 0.08, "relaxation_settled": true, "thickest_mixed_layer_angstrom": 0.0, "contact_atoms": 76, "contact_atoms_over_3.6_angstrom_from_the_semiconductors": 47, "structure_from_the_learned_potential": {"lattice_angstrom": [[-6.478, 0.0, 0.0], [1.619, -8.415, 0.0], [0.542, 3.898, 36.101]], "species": ["Pd", "Pd", "Pd", "Pd", "H", "H", "H", "H", "Pd", "Pd", "Pd", "Pd", "H", "H", "H", "H", "Pd", "Pd", "Pd", "Pd", "H", "H", "H", "H", "O", "O", "O", "O", "O", "O", "Zn", "Zn", "Zn", "Zn", "Zn", "Zn", "O", "O", "O", "O", "O", "O", "Zn", "Zn", "Zn", "Zn", "Zn", "Zn", "O", "O", "O", "O", "O", "O", "Zn", "Zn", "Zn", "Zn", "Zn", "Zn", "O", "O", "O", "O", "O", "O", "Zn", "Zn", "Zn", "Zn", "Zn", "Zn", "O", "O", "O", "O", "O", "O", "Zn", "Zn", "Zn", "Zn", "Zn", "Zn", "O", "O", "O", "O", "O", "O", "Zn", "Zn", "Zn", "Zn", "Zn", "Zn", "O", "O", "O", "O", "O", "O", "Zn", "Zn", "Zn", "Zn", "Zn", "Zn", "O", "O", "O", "O", "O", "O", "Zn", "Zn", "Zn", "Zn", "Zn", "Zn", "O", "O", "O", "O", "O", "O", "Zn", "Zn", "Zn", "Zn", "Zn", "Zn", "H", "H", "H", "H", "Pd", "Pd", "Pd", "Pd", "H", "H", "H", "H", "Pd", "Pd", "Pd", "Pd", "H", "H", "H", "H", "Pd", "Pd", "Pd", "Pd", "H", "H", "H", "H", "Pd", "Pd", "Pd", "Pd", "H", "H", "H", "H", "Pd", "Pd", "Pd", "Pd", "H", "H", "H", "H", "Pd", "Pd", "Pd", "Pd", "H", "H", "H", "H"], "cartesian_positions_angstrom": [[-5.062, -5.713, -15.545], [-3.077, -7.782, -15.5], [-2.616, -1.417, -15.433], [-0.621, -3.575, -15.435], [-3.32, -6.201, -14.581], [-1.363, -8.216, -14.57], [-0.937, -1.831, -14.445], [-5.251, -3.832, -14.32], [-1.184, -6.095, -14.336], [-3.322, -3.862, -14.208], [0.941, -8.113, -14.023], [-5.248, -1.862, -14.02], [-5.614, -0.255, -13.408], [-1.012, -4.032, -13.424], [-3.504, -1.957, -13.453], [1.134, -6.552, -13.213], [-3.562, -6.348, -12.874], [0.64, -4.65, -12.93], [-3.258, -0.15, -12.933], [-1.343, -2.381, -12.92], [-1.734, -6.783, -12.842], [-3.982, -4.606, -12.812], [-4.82, -2.683, -11.628], [-0.048, -0.036, -11.609], [0.026, -5.548, -10.813], [-1.63, -2.79, -10.759], [-3.244, -0.01, -10.723], [-4.83, -2.763, -10.654], [-0.034, -0.014, -10.631], [-3.248, -5.689, -10.692], [-1.555, -6.528, -10.226], [-3.151, -3.836, -10.177], [-0.074, -3.753, -10.128], [-4.914, -6.446, -10.094], [-1.72, -0.99, -10.072], [-4.804, -0.855, -10.025], [-1.598, -6.539, -8.194], [0.006, -3.728, -8.156], [-3.234, -3.742, -8.186], [-4.867, -6.553, -8.128], [-1.627, -0.936, -8.115], [-4.863, -0.928, -8.093], [-3.221, -5.621, -7.551], [-0.008, -5.602, -7.515], [-1.614, -8.378, -7.498], [-1.626, -2.816, -7.508], [-4.843, -2.822, -7.512], [1.602, -8.41, -7.479], [-3.236, -5.609, -5.563], [-4.854, -2.807, -5.539], [-0.0, -5.604, -5.54], [-1.621, -2.807, -5.536], [-1.62, -8.407, -5.529], [-0.003, 0.001, -5.514], [-4.854, -6.536, -4.908], [0.001, -3.737, -4.904], [-1.621, -6.536, -4.904], [-3.238, -3.749, -4.905], [-4.856, -0.938, -4.905], [-1.625, -0.938, -4.901], [-4.858, -6.545, -2.929], [0.0, -3.74, -2.929], [-1.619, -6.545, -2.929], [-3.239, -3.74, -2.929], [-4.858, -0.935, -2.929], [-1.619, -0.935, -2.929], [-3.239, -5.61, -2.296], [-4.858, -2.805, -2.296], [0.0, -5.61, -2.296], [-1.619, -2.805, -2.296], [-1.619, -8.415, -2.296], [0.0, 0.0, -2.296], [-3.239, -5.61, -0.316], [-4.858, -2.805, -0.316], [0.0, -5.61, -0.316], [-1.619, -2.805, -0.316], [-1.619, -8.415, -0.316], [0.0, 0.0, -0.316], [-4.858, -6.545, 0.316], [0.0, -3.74, 0.316], [-1.619, -6.545, 0.316], [-3.239, -3.74, 0.316], [-4.858, -0.935, 0.316], [-1.619, -0.935, 0.316], [-4.858, -6.545, 2.296], [0.0, -3.74, 2.296], [-1.619, -6.545, 2.296], [-3.239, -3.74, 2.296], [-4.858, -0.935, 2.296], [-1.619, -0.935, 2.296], [-3.239, -5.61, 2.929], [-4.858, -2.805, 2.929], [0.0, -5.61, 2.929], [-1.619, -2.805, 2.929], [-1.619, -8.415, 2.929], [0.0, 0.0, 2.929], [-3.236, -5.614, 4.918], [-4.856, -2.808, 4.915], [-0.005, -5.608, 4.912], [-1.618, -2.801, 4.914], [-1.617, -8.412, 4.917], [-0.006, 0.001, 4.913], [-4.865, -6.544, 5.517], [-0.003, -3.741, 5.524], [-1.616, -6.546, 5.538], [-3.234, -3.742, 5.521], [-4.861, -0.933, 5.512], [-1.621, -0.936, 5.534], [-4.87, -0.929, 7.5], [-0.002, -3.741, 7.514], [-3.225, -3.745, 7.513], [-1.619, -0.939, 7.529], [-1.608, -6.549, 7.536], [-4.876, -6.54, 7.505], [-3.251, -5.623, 8.097], [-4.853, -2.804, 8.084], [-0.001, 0.012, 8.118], [-3.251, -0.015, 8.117], [0.006, -5.598, 8.149], [-1.613, -2.809, 8.136], [-3.277, -5.662, 10.085], [-4.831, -2.803, 10.062], [1.621, -8.369, 10.112], [-3.282, -0.05, 10.115], [-1.608, -2.809, 10.142], [0.005, -5.558, 10.161], [-4.898, -6.536, 10.841], [-1.617, -6.569, 10.694], [-3.217, -3.783, 10.706], [-4.901, -0.96, 10.774], [-1.62, -0.917, 10.744], [0.033, -3.691, 10.8], [0.146, -3.177, 12.646], [-1.851, -1.057, 12.668], [-2.237, -7.29, 12.679], [-4.316, -5.196, 12.659], [-0.413, -7.571, 12.881], [-0.037, -1.3, 12.906], [-2.435, -5.455, 12.909], [-4.488, -3.388, 12.93], [-2.742, -3.582, 13.118], [-4.742, -1.383, 13.101], [-0.648, -5.75, 13.26], [1.416, -7.849, 13.318], [-4.94, -6.101, 14.036], [-2.936, -8.175, 14.069], [-0.501, -3.985, 14.16], [-2.54, -1.838, 14.179], [-1.373, -8.27, 15.076], [-0.933, -1.86, 15.117], [-3.384, -6.134, 15.068], [-5.378, -3.955, 15.121], [-1.113, -6.442, 15.511], [-0.687, -0.087, 15.509], [-5.15, -2.19, 15.524], [-3.124, -4.32, 15.518], [-1.215, -4.554, 15.781], [0.924, -6.62, 16.356], [-3.363, -2.385, 15.794], [-5.504, -0.282, 16.33], [0.758, -4.758, 16.696], [-3.712, -6.824, 16.707], [-1.241, -2.632, 16.734], [-3.283, -0.515, 16.739], [-1.428, -7.166, 17.177], [-1.203, -1.042, 17.631], [-3.49, -4.808, 17.262], [-5.688, -2.822, 17.653], [0.178, -7.18, 18.098], [-5.879, -0.907, 18.061], [-1.856, -5.116, 18.067], [-3.87, -3.055, 18.04], [-3.802, -1.158, 18.982], [-1.779, -3.458, 18.965], [-4.203, -7.434, 19.095], [0.217, -5.44, 18.992], [-1.986, -1.315, 19.285], [0.071, -3.481, 19.263], [-2.374, -7.637, 19.332], [-4.397, -5.571, 19.37], [-4.483, -3.559, 19.745], [-2.582, -5.792, 19.628], [0.105, -1.49, 20.194], [-0.513, -7.899, 19.756]]}, "structure_relaxed_in_r2scan": {"lattice_angstrom": [[-6.478, 0.0, 0.0], [1.619, -8.415, 0.0], [0.564, 3.829, 36.063]], "species": ["Pd", "Pd", "Pd", "Pd", "H", "H", "H", "H", "Pd", "Pd", "Pd", "Pd", "H", "H", "H", "H", "Pd", "Pd", "Pd", "Pd", "H", "H", "H", "H", "O", "O", "O", "O", "O", "O", "Zn", "Zn", "Zn", "Zn", "Zn", "Zn", "O", "O", "O", "O", "O", "O", "Zn", "Zn", "Zn", "Zn", "Zn", "Zn", "O", "O", "O", "O", "O", "O", "Zn", "Zn", "Zn", "Zn", "Zn", "Zn", "O", "O", "O", "O", "O", "O", "Zn", "Zn", "Zn", "Zn", "Zn", "Zn", "O", "O", "O", "O", "O", "O", "Zn", "Zn", "Zn", "Zn", "Zn", "Zn", "O", "O", "O", "O", "O", "O", "Zn", "Zn", "Zn", "Zn", "Zn", "Zn", "O", "O", "O", "O", "O", "O", "Zn", "Zn", "Zn", "Zn", "Zn", "Zn", "O", "O", "O", "O", "O", "O", "Zn", "Zn", "Zn", "Zn", "Zn", "Zn", "O", "O", "O", "O", "O", "O", "Zn", "Zn", "Zn", "Zn", "Zn", "Zn", "H", "H", "H", "H", "Pd", "Pd", "Pd", "Pd", "H", "H", "H", "H", "Pd", "Pd", "Pd", "Pd", "H", "H", "H", "H", "Pd", "Pd", "Pd", "Pd", "H", "H", "H", "H", "Pd", "Pd", "Pd", "Pd", "H", "H", "H", "H", "Pd", "Pd", "Pd", "Pd", "H", "H", "H", "H", "Pd", "Pd", "Pd", "Pd", "H", "H", "H", "H"], "cartesian_positions_angstrom": [[-5.052, -5.72, -15.49], [-3.068, -7.829, -15.467], [-2.625, -1.435, -15.404], [-0.623, -3.551, -15.416], [-3.432, -6.239, -14.593], [-1.333, -8.208, -14.549], [-0.901, -1.883, -14.408], [-5.228, -3.855, -14.283], [-1.213, -6.03, -14.328], [-3.32, -3.87, -14.17], [0.907, -8.122, -13.994], [-5.243, -1.857, -13.996], [-5.543, -0.159, -13.565], [-1.14, -4.198, -13.681], [-3.487, -1.973, -13.577], [1.153, -6.614, -13.174], [-3.559, -6.368, -12.898], [0.662, -4.636, -12.909], [-3.231, -0.112, -12.932], [-1.311, -2.42, -12.899], [-1.681, -6.745, -12.839], [-4.005, -4.597, -12.764], [-4.871, -2.697, -11.627], [-0.067, -0.008, -11.62], [0.035, -5.536, -10.795], [-1.632, -2.795, -10.744], [-3.24, -0.002, -10.711], [-4.834, -2.754, -10.649], [-0.039, -0.01, -10.641], [-3.241, -5.699, -10.686], [-1.544, -6.519, -10.218], [-3.164, -3.842, -10.189], [-0.071, -3.744, -10.109], [-4.908, -6.446, -10.087], [-1.72, -0.989, -10.075], [-4.809, -0.843, -10.035], [-1.595, -6.537, -8.18], [0.006, -3.723, -8.137], [-3.239, -3.742, -8.187], [-4.867, -6.555, -8.119], [-1.624, -0.937, -8.112], [-4.865, -0.926, -8.097], [-3.22, -5.619, -7.552], [-0.005, -5.599, -7.508], [-1.614, -8.379, -7.502], [-1.632, -2.816, -7.508], [-4.84, -2.816, -7.508], [1.603, -8.412, -7.475], [-3.235, -5.609, -5.56], [-4.852, -2.805, -5.533], [0.001, -5.603, -5.531], [-1.623, -2.806, -5.533], [-1.62, -8.406, -5.528], [-0.002, 0.001, -5.509], [-4.852, -6.534, -4.91], [0.001, -3.734, -4.906], [-1.621, -6.535, -4.906], [-3.238, -3.748, -4.907], [-4.854, -0.935, -4.905], [-1.626, -0.936, -4.903], [-4.858, -6.545, -2.929], [0.0, -3.74, -2.929], [-1.619, -6.545, -2.929], [-3.239, -3.74, -2.929], [-4.858, -0.935, -2.929], [-1.619, -0.935, -2.929], [-3.239, -5.61, -2.296], [-4.858, -2.805, -2.296], [0.0, -5.61, -2.296], [-1.619, -2.805, -2.296], [-1.619, -8.415, -2.296], [0.0, 0.0, -2.296], [-3.239, -5.61, -0.316], [-4.858, -2.805, -0.316], [0.0, -5.61, -0.316], [-1.619, -2.805, -0.316], [-1.619, -8.415, -0.316], [0.0, 0.0, -0.316], [-4.858, -6.545, 0.316], [0.0, -3.74, 0.316], [-1.619, -6.545, 0.316], [-3.239, -3.74, 0.316], [-4.858, -0.935, 0.316], [-1.619, -0.935, 0.316], [-4.858, -6.545, 2.296], [0.0, -3.74, 2.296], [-1.619, -6.545, 2.296], [-3.239, -3.74, 2.296], [-4.858, -0.935, 2.296], [-1.619, -0.935, 2.296], [-3.239, -5.61, 2.929], [-4.858, -2.805, 2.929], [0.0, -5.61, 2.929], [-1.619, -2.805, 2.929], [-1.619, -8.415, 2.929], [0.0, 0.0, 2.929], [-3.239, -5.615, 4.914], [-4.86, -2.809, 4.913], [-0.01, -5.607, 4.907], [-1.622, -2.801, 4.91], [-1.62, -8.412, 4.914], [-0.011, 0.001, 4.908], [-4.869, -6.541, 5.521], [-0.008, -3.741, 5.532], [-1.618, -6.545, 5.547], [-3.236, -3.742, 5.528], [-4.865, -0.931, 5.514], [-1.624, -0.936, 5.541], [-4.88, -0.927, 7.495], [-0.013, -3.742, 7.515], [-3.231, -3.748, 7.514], [-1.628, -0.94, 7.53], [-1.614, -6.548, 7.538], [-4.887, -6.536, 7.501], [-3.26, -5.627, 8.117], [-4.861, -2.803, 8.089], [-0.009, 0.017, 8.13], [-3.26, -0.016, 8.132], [-0.001, -5.597, 8.175], [-1.622, -2.808, 8.158], [-3.295, -5.665, 10.095], [-4.846, -2.795, 10.061], [1.602, -8.356, 10.115], [-3.299, -0.046, 10.12], [-1.63, -2.803, 10.158], [-0.016, -5.55, 10.178], [-4.922, -6.531, 10.886], [-1.635, -6.566, 10.731], [-3.238, -3.786, 10.718], [-4.923, -0.953, 10.78], [-1.635, -0.904, 10.772], [0.02, -3.678, 10.825], [0.156, -3.176, 12.644], [-1.862, -1.035, 12.652], [-2.213, -7.245, 12.655], [-4.251, -5.149, 12.617], [-0.398, -7.594, 12.894], [-0.037, -1.346, 12.902], [-2.389, -5.432, 12.953], [-4.47, -3.39, 12.952], [-2.716, -3.547, 13.332], [-4.731, -1.4, 13.082], [-0.592, -5.802, 13.431], [1.491, -7.873, 13.366], [-4.888, -6.133, 13.947], [-2.919, -8.209, 13.981], [-0.46, -3.977, 14.185], [-2.531, -1.836, 14.168], [-1.25, -8.297, 15.097], [-0.604, -1.934, 15.192], [-3.313, -6.136, 15.112], [-5.153, -4.004, 15.178], [-1.17, -6.456, 15.449], [-0.72, -0.08, 15.517], [-5.203, -2.149, 15.531], [-3.233, -4.299, 15.473], [-0.991, -4.553, 15.848], [0.946, -6.748, 16.426], [-3.339, -2.304, 15.764], [-5.518, -0.353, 16.34], [0.714, -4.766, 16.693], [-3.698, -6.846, 16.696], [-1.266, -2.651, 16.718], [-3.269, -0.535, 16.735], [-1.518, -7.08, 17.122], [-1.423, -1.004, 17.478], [-3.445, -4.804, 17.201], [-5.685, -2.98, 17.604], [0.149, -7.226, 18.074], [-5.898, -0.936, 18.095], [-1.857, -5.157, 18.038], [-3.883, -3.102, 18.048], [-3.822, -1.103, 19.027], [-1.924, -3.354, 18.964], [-4.233, -7.489, 19.0], [0.196, -5.435, 18.969], [-1.988, -1.382, 19.262], [0.056, -3.518, 19.273], [-2.384, -7.682, 19.334], [-4.409, -5.625, 19.333], [-4.608, -3.564, 19.689], [-2.623, -5.74, 19.615], [-0.077, -1.497, 19.919], [-0.579, -7.782, 19.758]]}}], "notes_on_the_results": {"notes": ["at electron barriers under 0.37 eV the Fermi level is inside r²SCAN's own conduction band, whose electrons may hold the barrier up", "the search could add or remove atoms at the chemical potentials given, as if from a reservoir, and the interface energy includes what that gained; had the two crystals been their only source, with pure elements left over, the same cells would give 0.67 J/m², or less if those elements reacted in turn"]}, "run_times": ["structure search with the learned potential PET-MAD, 7 runs (96 to 236 atoms): 487 to 1,158 s each on 16 vCPUs (AMD EPYC).", "r²SCAN relaxation in our DFT code, 4 runs (96 to 225 atoms): 274 to 332 s each on 16 vCPUs (Intel Xeon).", "r²SCAN single point in our DFT code (225 atoms): 1,986 s on 16 vCPUs (Intel Xeon).", "r²SCAN single point in our DFT code, 3 runs (96 to 185 atoms): 218 to 325 s each on 16 vCPUs (Intel Xeon)."]}